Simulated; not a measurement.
{"formula": "TbAu2In", "space_group": "Fm-3m", "property": "optical response and colour of a metal", "method": {"name": "r²SCAN", "program": "our DFT code", "known_error": "In our tests on 21 metals, its reflectance near 633 nm missed the measured one by 4 percentage points in the median, but by 19 to 28 in copper, TiN and AuAl₂, and in an earlier test by 38 in VN."}, "notes": ["The spectrum is that of independent particles, without local fields or spin–orbit coupling. The free electrons' damping isn't calculated, but taken as 0.1 eV. The transitions between bands are smeared by 0.1 eV, and their lifetimes, which would smooth peaks and dips, are left out.", "A reflectance is a flat surface's at normal incidence, and the colour is that of its mirror reflection in daylight. They and ε are means over polarisations. The film is free-standing and has that mean ε, and the sunlight is AM1.5G. The sphere is far smaller than the wavelength, and a value for a range is a mean over photon energy.", "r²SCAN puts the filled d bands of Au too high, so any transitions from them begin too low, in a true metal by some tenths of an eV. The 4f electrons of Tb are held in the core, so every transition from or to them is missing.", "The lowest plasmon is taken as the first energy at which ε₁ rises through zero with an ε₂ under 2, or under 5 if that zero is sharp. The strongest peak of energy loss can lie far higher. Over 8 eV ε₁ often grazes zero, so the plasmon can be many eV wide, and another zero could have counted. Its energy hasn't been tested against measurement.", "The remaining notes are on the crystal's structure and ground state.", "Tb is calculated as trivalent, with its 4f electrons held in the core, so their moment and levels are left out. Its PAW file is pslibrary's, regenerated with an added f projector that was set by agreement with VASP.", "The ground state's values with spin–orbit coupling are our DFT code's without it, plus the changes that VASP finds in r²SCAN, since our DFT code can't add it with our PAW files that hold 4f electrons in the core."], "structure": {"cell": {"a": 6.953}, "sites": [["Tb", "4a", 0, 0, 0], ["Au", "8c", 0.25, 0.25, 0.25], ["In", "4b", 0.5, 0.5, 0.5]], "relaxed_in": "r²SCAN", "starting_structure": "a measured one from the Crystallography Open Database"}, "values": {"unscreened_plasma_energy_of_free_electrons_eV": 6.35, "lowest_plasmon_eV": 12.36, "interband_onset_eV": null, "reflectance_percent": {"450 nm": 50, "550 nm": 75, "633 nm": 80, "650 nm": 81}, "permittivity_at_633_nm": {"ε1": -18, "ε2": 11}, "interband_ε2": {"0.5 eV": 21, "0.75 eV": 51, "1 eV": 46, "1.25 eV": 38, "1.5 eV": 33, "2 eV": 10, "3 eV": 6.1, "5 eV": 6.5}, "plasmonic_quality_−ε1/ε2_at_633_nm": 1.6, "colour_CIELAB": {"L*": 89, "a*": -4, "b*": 19, "C*": 20}, "sunlight_absorbed_by_an_opaque_piece_percent": 28, "daylight_through_a_10_nm_film_percent": 37, "absorption_of_a_small_sphere_in_water_um2_per_um3": {"400 to 700 nm": 29, "700 to 1350 nm": 2.9}, "mean_interband_ε2_from_800_to_2500_nm": 41}, "ground_state": {"method": "r²SCAN", "program": "our DFT code", "energy_above_hull_meV_per_atom": 0, "magnetic_order_without_4f_moments": "none"}, "notes_on_the_results": {"notes": ["The mean ε₁ first rises through zero at 3.35 eV, but with an ε₂ of 6.7 that is too damped to count as a plasmon. The lowest zero that is sharp, or has little loss, is the plasmon at 12.36 eV.", "Up to 8 eV, the mean ε₂ of the transitions between bands has local peaks of 51 at 0.8 eV and 11 at 4.4 eV. It is already over 1 at 0.3 eV, the lowest energy that is looked at, so no onset is given. A clear window, in which it stays under 1 just above the plasmon, is looked for only where the plasmon lies under 5 eV.", "Between 0.5 and 5 eV, a small sphere of it in water absorbs with its most prominent peak at 2.71 eV, where its cross-section for each volume is 51 μm² per μm³ and ε is −3.9 + 5.7i. By 5 eV that cross-section has risen further, to 77. The sphere's plasmon needs ε₁ near −3.5 and a small ε₂."]}, "run_times": {"this_property": ["Our DFT code, r²SCAN single point with independent-particle optics (4 atoms, 9×9×9 k-mesh, 30 empty bands): 95 s on 4 vCPUs (AMD EPYC)."]}}